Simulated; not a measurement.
{"formula": "Ag2AuF", "space_group": "R3m", "property": "band gap", "method": {"name": "HSE06, without phonons or spin–orbit coupling, but for the values that name the coupling", "program": "dft", "known_error": "In our tests HSE06 closed several narrow gaps, of up to 0.3 eV, and an optical one of 0.75 eV. A zero can also be false where the real crystal has a lower symmetry."}, "notes": ["The calculation keeps the crystal's symmetry, so it could miss a gap that needs orbitals or charges to order, or atoms to pair."], "values": {"band_gap_eV": 0.0, "band_gap_with_spin_orbit_eV": 0.0}, "structure": {"cell": {"a": 2.963, "c": 24.382}, "sites": [["Ag", "3a", 0, 0, 0], ["Ag", "3a", 0, 0, 0.1885], ["Au", "3a", 0, 0, 0.4275], ["F", "3a", 0, 0, 0.5947]], "relaxed_in": "r²SCAN", "starting_structure": "a calculated one from the Alexandria database"}, "ground_state": {"method": "r²SCAN", "program": "dft", "energy_above_hull_meV_per_atom": 0, "band_gap_eV": 0.0, "band_gap_with_spin_orbit_eV": 0.0, "magnetic_order": "none"}, "notes_on_the_results": {"notes": ["When HSE06 is made self-consistent with spin–orbit coupling, there is still no gap."]}, "run_times": {"this_property": ["HSE06 single point with band energies (4 atoms, 432 k-points, bands at 4 k-points): 31 s on 16 vCPUs (AMD EPYC).", "HSE06 single point (4 atoms, 432 k-points): 25 s on 16 vCPUs (AMD EPYC).", "r²SCAN+SOC single point with band energies (4 atoms, 578 k-points, with a search for the band edges over many further k-points): 9 s on 16 vCPUs (AMD EPYC).", "HSE06+SOC single point with band energies (4 atoms, 432 k-points, bands at 3 k-points): 3.0 min on 16 vCPUs (AMD EPYC).", "Together these used 65 vCPU-minutes."]}}